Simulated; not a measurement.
{"formula": "FrNdSe2", "space_group": "R-3m", "property": "band gap", "method": {"name": "HSE06, without phonons or spin–orbit coupling, but for the values that name the coupling", "program": "our DFT code", "known_error": "In our tests on six semiconductors with 4f electrons in the core, HSE06's gap was narrower than the measured one, mostly an edge of absorption, by 0.35 eV on average and by up to 0.6."}, "notes": ["Real 4f levels can lie within the gap, and absorb light below it.", "Coordinates of k are in the reciprocal axes of the conventional cell.", "The remaining notes are on the crystal's structure and ground state.", "Nearly all the compounds of Fr from which the hull is built are copies of like elements' compounds, so a missing competing phase is likelier than usual.", "Nd is calculated as trivalent, with its 4f electrons held in the core, so their moment and levels are left out. Its PAW file is pslibrary's, regenerated with an added f projector that was set by agreement with VASP.", "The ground state's values with spin–orbit coupling are our DFT code's without it, plus the changes that VASP finds in r²SCAN, since our DFT code can't add it with our PAW files that hold 4f electrons in the core."], "caution": "The crystal's structure or ground state is in some doubt; see the notes after the results.", "values": {"band_gap_eV": 2.55, "gap_type": "indirect", "valence_top_at": "Γ", "conduction_bottom_at": "zone-boundary point k = (0, 0.5, 1)", "least_direct_gap_eV": 3.07, "least_direct_gap_at": "zone-boundary point k = (0, 0.5, 1)", "band_gap_with_spin_orbit_eV": 2.39, "least_direct_gap_with_spin_orbit_eV": 2.87}, "structure": {"cell": {"a": 4.359, "c": 25.53}, "sites": [["Fr", "3a", 0, 0, 0], ["Nd", "3b", 0, 0, 0.5], ["Se", "6c", 0, 0, 0.2294]], "relaxed_in": "r²SCAN+rVV10", "starting_structure": "a guess, made by putting other elements into another crystal's structure, with its cell estimated from like compounds, by learned potentials and a fit to DFT's volumes"}, "ground_state": {"method": "r²SCAN+rVV10", "program": "our DFT code", "energy_above_hull_meV_per_atom": 0, "band_gap_eV": 2.08, "band_gap_with_spin_orbit_eV": 1.92, "magnetic_order_without_4f_moments": "none"}, "notes_on_the_results": {"notes": ["The gap with spin–orbit coupling is HSE06's, less the 0.16 eV that the coupling takes from the gap in VASP's r²SCAN on this structure. That is only an estimate, and may be too wide, since VASP's band edges weren't searched for. The least direct gap with it is estimated in the same way. The coupling can't be added in our DFT code, since our PAW files with 4f electrons in the core are only scalar-relativistic.", "The remaining notes are on the crystal's structure and ground state.", "The ground state's band edges weren't searched for again with spin–orbit coupling, so its gap with that may be too wide."]}, "run_times": {"this_property": ["Our DFT code, HSE06 single point with band energies (4 atoms, 81 k-points, bands at 3 k-points): 66 s on 16 vCPUs (AMD EPYC)."]}}